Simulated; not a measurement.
{"formula": "Ac3Cu2MnO9", "space_group": "P-3m1", "property": "electric field gradients and quadrupole couplings", "method": {"name": "r²SCAN+U (U = 3 eV on Cu and 1.7 eV on Mn)", "program": "dft", "known_error": "In our tests on 74 crystals, none a known magnet or with a U, 83 quadrupole couplings lay typically 10% from the measured ones, but small ones can be far off, and in four salts with nearly degenerate d orbitals Fe's Mössbauer splittings were mostly 1.6 to 3 times too large."}, "notes": ["The gradients are for atoms at rest. Vzz is the tensor's principal value of largest size. A coupling is the size of eQVzz/h, for the isotope's tabulated quadrupole moment Q (Stone, IAEA, INDC(NDS)-0833, 2021). A site's number counts its element's sites in the structure's order.", "We haven't compared a gradient at Ac1 and Ac2 with measurement, so the known error doesn't cover it.", "The values leave out spin–orbit coupling.", "The remaining notes are on the crystal's structure and ground state.", "In our tests on ten oxides and oxychlorides of divalent Cu, the gap in r²SCAN with a U missed measured ones by 0.4 eV on average, and was from 1.0 too narrow to 0.4 too wide.", "r²SCAN+U can choose the wrong magnetic order, or give one to a crystal that really has none.", "Where Cu is beyond divalent, the gap and the moments can be false: r²SCAN with a U gave both to LaCuO₃, whose films are paramagnetic metals (Wang et al., arXiv:2504.07369, 2025)."], "caution": "Some of these results are doubtful; see the notes after them.", "values": {"sites": {"Cu": {"Vzz_1e21_V_per_m2": -12.3, "asymmetry": 0.02, "Vzz_axis": "towards a neighbouring O", "isotope": "63Cu", "quadrupole_coupling_size_MHz": 65.4, "highest_NQR_line_MHz": 32.7}, "Mn": {"Vzz_1e21_V_per_m2": -1.94, "asymmetry": 0.01, "isotope": "55Mn", "quadrupole_coupling_size_MHz": 15.4, "highest_NQR_line_MHz": 4.63}, "Ac1": {"Vzz_1e21_V_per_m2": -3.28, "asymmetry": 0.86}, "Ac2": {"Vzz_1e21_V_per_m2": 1.47, "asymmetry": 0.8}, "O1": {"Vzz_1e21_V_per_m2": 12.2, "asymmetry": 0.09, "isotope": "17O", "quadrupole_coupling_size_MHz": 7.58, "highest_NQR_line_MHz": 2.27}, "O2": {"Vzz_1e21_V_per_m2": 9.09, "asymmetry": 0.07, "isotope": "17O", "quadrupole_coupling_size_MHz": 5.63, "highest_NQR_line_MHz": 1.69}}}, "structure": {"cell": {"a": 5.555, "c": 6.816}, "sites": [["Cu", "2d", "1/3", "2/3", 0.3341], ["Mn", "1a", 0, 0, 0], ["Ac", "1b", 0, 0, 0.5], ["Ac", "2d", "1/3", "2/3", 0.83], ["O", "3f", 0.5, 0, 0.5], ["O", "6i", 0.1617, 0.8383, 0.1607]], "relaxed_in": "r²SCAN+U (U = 3 eV on Cu and 1.7 eV on Mn)", "starting_structure": "a calculated one from the Alexandria database"}, "ground_state": {"method": "r²SCAN+U", "program": "dft", "energy_above_hull_meV_per_atom": 2, "magnetic_order": "antiferromagnetic"}, "notes_on_the_results": {"notes": ["By Löwdin's projections, Cu's d orbitals hold 9.18 electrons, and dxy + dx²−y² − (dxz + dyz)/2 − dz² is −0.34, with z along the axis of Vzz. These counts move charge from anions to cations, so they compare only between sites with like neighbours, and to about 0.03 electron. A positive imbalance makes Vzz more positive, but uneven p orbitals, which aren't counted, often outweigh it.", "The gradients are those of the magnetic state, whose order, uneven filling of the orbitals or slight distortion can give a site a gradient or an asymmetry that the structure's symmetry forbids. Where it makes a site's atoms differ, the largest is given. Vzz runs from +7.58 to +9.09 at O2. An NQR line leaves out the hyperfine field of that order, which would split it.", "Where the asymmetry is near 1, Vzz's sign and axis say little.", "The remaining notes are on the crystal's structure and ground state.", "A non-collinear magnetic order, of which none was calculated, is likely to be lower.", "In its magnetic order, a distortion strains the crystal by up to 1.8% and shifts atoms by up to 0.05 Å, which is averaged out in the structure that is given."]}, "run_times": {"this_property": ["r²SCAN+U single point with electric field gradients (30 atoms, 120 k-points, spin-polarised): 2.0 min on 16 vCPUs (Intel Xeon).", "r²SCAN+U single point (30 atoms, 120 k-points, spin-polarised): 2.4 min on 16 vCPUs (Intel Xeon).", "Together these used 70 vCPU-minutes."]}}